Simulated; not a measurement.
{"material": "amorphous Ti₀.₈Ga₀.₂O₁.₆₃N₀.₁₈ on 4H-SiC", "family": "amorphous insulators on GaN and silicon carbide", "design": {"channel": "4H-SiC", "host": "Ti", "guest": "Ga", "share": 0.2, "nitrogen": 0.1}, "what": "one cell of amorphous Ti₀.₈Ga₀.₂O₁.₆₃N₀.₁₈", "formula": "Ga8Ti32N8O64", "method": "Quenched from the melt with the learned potential PET-MAD, which also gave the vibrations, and relaxed with its cell in r²SCAN (our DFT code). The gap with vibrations is from one snapshot, so its difference from the gap at rest is noisy. A gap is at Γ. It passes over one filled level for every 20 anions, and up to as many empty ones that are spread over fewer than ten atoms. The number of empty levels that are passed over is 0 in r²SCAN, 0 in HSE06, and in dielectric-dependent PBE0 0 at rest and 1 in the snapshot. So those four gaps may not all end on the same level. With no empty level passed over in each, and the same filled ones, the gaps would be 3.01, 4.10, 4.51 and 4.02 eV. Our DFT code is version 0.2.0, and VASP is version 6.6.1, in our patched build r10. PET-MAD gives forces in two ways, as the gradient of its energy and by a quicker direct prediction, which needn't agree with it. This cell was quenched with the gradient, and the glasses in the method's own check against measurements with the direct forces. The optical permittivity is from r²SCAN in VASP.", "check_against_measurements": {"summary": "Barriers for holes were compared with 18 photoemission values from three groups, mostly of simple oxides on GaN. A change of insulator within one group's values was 0.63 eV off, against 1.03 eV for predicting no change, but among the metal oxides alone it was hardly better than predicting no change. Barriers for electrons failed the same check (1.6 eV off, no better than no change), and oxynitrides, the interface's own dipole and the other properties are unchecked.", "properties": {"barrier for holes": {"bar": "missed, with an error in a change of 0.63 eV, where 0.5 was allowed and predicting no change gives 1.03", "least_change_taken_as_resolved": "0.65 eV"}}, "failed": {"barrier for electrons": "an error in a change of 1.63 eV, against a bar of 0.50 and 1.60 for predicting no change"}}, "known_limit": "Against 12 measured cases on GaN and SiC, ten of this method's conduction edges were within about 0.8 eV, as often high as low. MgO's was about 3 eV too low, and that of an oxide of Al and Ti 1.5 eV too high. So a change in the barrier for electrons between insulators was no better than predicting none.", "caveats": ["By our own rule, a cell is partly crystallised if its cations' strongest Bragg peak is over half a perfect crystal's. Glassy ones have 0.15 to 0.4 of it, and some lie between.", "The hybrid's gaps of these glasses can miss those of real films by about 2 eV either way. Silica's is 9.9 eV against a measured 8.9 (Afanas'ev and Stesmans, 2000), and MgO's barriers on GaN are 2.3 eV for holes and 0.1 for electrons, against a measured 1.2 and 2.8 (Supardan and colleagues, 2019)."], "quench_ps": 13.8, "partly_crystallised": false, "density_g_cm3": 3.727, "optical_permittivity_zz": 4.744, "gap_ev": {"r2scan": 3.012, "hse06": 4.103, "dielectric_dependent_pbe0": 4.51, "dielectric_dependent_pbe0_with_vibrations": 4.316}, "cations": {"Ga": {"anions_around": 4.375, "median_bond_angstrom": 1.893}, "Ti": {"anions_around": 5.344, "median_bond_angstrom": 1.945}}, "largest_force_left_ev_angstrom": 0.028, "structure_from_learned_potential": {"lattice_angstrom": [[11.303, 0.0, 0.0], [0.0, 11.303, 0.0], [0.0, 0.0, 11.303]], "sites_fractional": [["O", 0.7773, 0.1547, 0.1163], ["Ti", 0.4413, 0.6358, 0.9169], ["Ti", 0.5268, 0.4521, 0.7385], ["Ga", 0.9055, 0.1806, 0.0181], ["Ti", 0.5406, 0.9314, 0.9939], ["O", 0.33, 0.8137, 0.198], ["O", 0.7705, 0.8695, 0.7742], ["O", 0.0228, 0.1994, 0.1257], ["Ti", 0.0508, 0.5529, 0.6672], ["N", 0.6148, 0.7496, 0.2222], ["O", 0.1126, 0.2159, 0.3176], ["Ti", 0.1555, 0.9066, 0.7806], ["Ti", 0.7229, 0.3026, 0.1663], ["O", 0.7931, 0.5347, 0.4534], ["O", 0.925, 0.9909, 0.6674], ["O", 0.1591, 0.3248, 0.5336], ["O", 0.5719, 0.8618, 0.6398], ["O", 0.3965, 0.3902, 0.1532], ["O", 0.5578, 0.2919, 0.7294], ["Ga", 0.2725, 0.4403, 0.5331], ["Ti", 0.4275, 0.1759, 0.1441], ["Ti", 0.2571, 0.4696, 0.1061], ["Ga", 0.971, 0.6809, 0.9348], ["Ti", 0.524, 0.421, 0.0388], ["O", 0.2216, 0.4003, 0.9734], ["O", 0.1285, 0.4438, 0.2024], ["Ti", 0.9276, 0.1266, 0.7497], ["N", 0.3014, 0.9514, 0.6878], ["O", 0.1134, 0.0613, 0.7735], ["Ti", 0.4025, 0.8709, 0.5799], ["O", 0.9641, 0.2183, 0.6324], ["Ti", 0.975, 0.9174, 0.0225], ["O", 0.31, 0.6587, 0.8305], ["O", 0.2789, 0.8196, 0.4707], ["O", 0.976, 0.6632, 0.7655], ["O", 0.9862, 0.6498, 0.5145], ["Ti", 0.6037, 0.6929, 0.6389], ["N", 0.3712, 0.4514, 0.6747], ["Ti", 0.7762, 0.8209, 0.164], ["O", 0.2737, 0.2345, 0.7597], ["Ti", 0.4929, 0.3495, 0.3523], ["O", 0.9289, 0.0454, 0.9342], ["Ti", 0.0197, 0.3318, 0.2368], ["Ti", 0.9035, 0.8108, 0.6954], ["O", 0.3661, 0.4161, 0.4065], ["O", 0.9217, 0.0738, 0.3999], ["O", 0.7736, 0.6703, 0.6449], ["N", 0.446, 0.4472, 0.8967], ["Ti", 0.8122, 0.0709, 0.2774], ["Ti", 0.7774, 0.4966, 0.6232], ["O", 0.4665, 0.7857, 0.9937], ["O", 0.6769, 0.91, 0.0605], ["O", 0.1446, 0.4623, 0.7616], ["O", 0.722, 0.4552, 0.7785], ["O", 0.7096, 0.9615, 0.3169], ["Ti", 0.1277, 0.7487, 0.5079], ["O", 0.7527, 0.3357, 0.5573], ["O", 0.5493, 0.2711, 0.4838], ["O", 0.4297, 0.7098, 0.6033], ["O", 0.8579, 0.8463, 0.5327], ["O", 0.2429, 0.8671, 0.9194], ["O", 0.1181, 0.9538, 0.0986], ["N", 0.0827, 0.8367, 0.6377], ["O", 0.2698, 0.1808, 0.1074], ["O", 0.4476, 0.6114, 0.3014], ["O", 0.5511, 0.6369, 0.7928], ["O", 0.8861, 0.9555, 0.168], ["Ti", 0.6556, 0.2262, 0.6275], ["Ti", 0.2391, 0.1067, 0.6577], ["Ti", 0.2769, 0.383, 0.8147], ["N", 0.6396, 0.4327, 0.2982], ["O", 0.3091, 0.6276, 0.0703], ["O", 0.8913, 0.2748, 0.8873], ["O", 0.9439, 0.3401, 0.3891], ["O", 0.5326, 0.5797, 0.0666], ["O", 0.6013, 0.0759, 0.5796], ["Ga", 0.3263, 0.8998, 0.3358], ["Ti", 0.1592, 0.1027, 0.1896], ["Ti", 0.2234, 0.7978, 0.0569], ["Ti", 0.4853, 0.1106, 0.4596], ["O", 0.8399, 0.7341, 0.2978], ["O", 0.9281, 0.4547, 0.6483], ["O", 0.9111, 0.5321, 0.9527], ["O", 0.5661, 0.9966, 0.8464], ["N", 0.4704, 0.9382, 0.4198], ["O", 0.7524, 0.1311, 0.7322], ["O", 0.5604, 0.2577, 0.0954], ["O", 0.7382, 0.2206, 0.3181], ["O", 0.6961, 0.4041, 0.0198], ["O", 0.4609, 0.0303, 0.0949], ["Ti", 0.049, 0.2315, 0.4805], ["Ga", 0.3188, 0.6156, 0.6763], ["Ga", 0.778, 0.3744, 0.3964], ["Ti", 0.84, 0.6976, 0.4515], ["O", 0.1186, 0.0811, 0.5332], ["O", 0.0894, 0.7196, 0.0434], ["O", 0.6466, 0.7157, 0.4542], ["O", 0.0062, 0.8493, 0.8664], ["N", 0.1956, 0.5926, 0.5661], ["O", 0.8693, 0.3679, 0.1693], ["Ti", 0.6634, 0.9778, 0.725], ["Ga", 0.617, 0.6011, 0.3231], ["O", 0.5965, 0.5295, 0.6003], ["O", 0.8669, 0.7738, 0.0368], ["Ga", 0.5983, 0.8488, 0.3619], ["Ti", 0.4552, 0.6956, 0.1719], ["Ti", 0.9947, 0.9625, 0.5034], ["Ti", 0.8146, 0.4204, 0.9073], ["O", 0.0571, 0.8573, 0.4029], ["O", 0.4546, 0.1875, 0.3046], ["O", 0.3568, 0.1301, 0.5382], ["O", 0.2438, 0.0279, 0.2954]]}, "structure_after_r2scan": {"lattice_angstrom": [[11.442, 0.135, -0.073], [0.135, 11.308, 0.06], [-0.073, 0.06, 11.108]], "sites_fractional": [["O", 0.7799, 0.1548, 0.1163], ["Ti", 0.444, 0.6364, 0.9139], ["Ti", 0.5263, 0.4519, 0.7351], ["Ga", 0.9043, 0.1794, 0.0175], ["Ti", 0.539, 0.9307, 0.9927], ["O", 0.3334, 0.8123, 0.2003], ["O", 0.7717, 0.873, 0.7744], ["O", 0.0252, 0.2068, 0.1181], ["Ti", 0.05, 0.555, 0.6649], ["N", 0.6183, 0.7473, 0.2217], ["O", 0.1106, 0.216, 0.3155], ["Ti", 0.1586, 0.9062, 0.7827], ["Ti", 0.7205, 0.3021, 0.1671], ["O", 0.7864, 0.538, 0.4469], ["O", 0.9331, 0.9904, 0.6719], ["O", 0.1626, 0.3162, 0.5372], ["O", 0.5679, 0.8616, 0.6467], ["O", 0.3978, 0.3897, 0.1594], ["O", 0.5624, 0.2933, 0.728], ["Ga", 0.2685, 0.435, 0.5303], ["Ti", 0.4248, 0.1735, 0.1406], ["Ti", 0.2568, 0.4718, 0.1118], ["Ga", 0.9687, 0.6776, 0.9409], ["Ti", 0.5228, 0.4186, 0.0403], ["O", 0.2262, 0.407, 0.9758], ["O", 0.1267, 0.4458, 0.2036], ["Ti", 0.9203, 0.1288, 0.7504], ["N", 0.2998, 0.9494, 0.6907], ["O", 0.1203, 0.0617, 0.7789], ["Ti", 0.402, 0.8724, 0.581], ["O", 0.9622, 0.2177, 0.6308], ["Ti", 0.9763, 0.9157, 0.0237], ["O", 0.3137, 0.6568, 0.8244], ["O", 0.276, 0.8239, 0.4727], ["O", 0.9766, 0.6621, 0.7699], ["O", 0.9862, 0.6493, 0.5141], ["Ti", 0.6049, 0.6941, 0.6373], ["N", 0.372, 0.4499, 0.6703], ["Ti", 0.7758, 0.8231, 0.1632], ["O", 0.279, 0.2346, 0.7652], ["Ti", 0.487, 0.352, 0.3418], ["O", 0.9294, 0.0457, 0.9321], ["Ti", 0.0182, 0.3341, 0.2336], ["Ti", 0.9075, 0.8153, 0.7035], ["O", 0.3618, 0.4154, 0.4018], ["O", 0.9222, 0.0737, 0.3993], ["O", 0.7725, 0.6671, 0.6472], ["N", 0.4473, 0.4464, 0.8954], ["Ti", 0.8115, 0.0688, 0.2773], ["Ti", 0.7777, 0.4966, 0.6238], ["O", 0.4714, 0.7844, 0.9919], ["O", 0.6761, 0.9144, 0.0592], ["O", 0.1469, 0.4611, 0.7581], ["O", 0.7237, 0.4561, 0.7794], ["O", 0.7094, 0.9594, 0.3138], ["Ti", 0.1291, 0.7485, 0.5037], ["O", 0.7515, 0.3369, 0.5565], ["O", 0.5477, 0.2693, 0.4782], ["O", 0.4314, 0.7105, 0.5992], ["O", 0.8616, 0.8476, 0.5369], ["O", 0.2419, 0.8587, 0.9246], ["O", 0.1156, 0.9576, 0.0987], ["N", 0.0862, 0.8333, 0.6368], ["O", 0.269, 0.1836, 0.1013], ["O", 0.4576, 0.6126, 0.3102], ["O", 0.5529, 0.6354, 0.7933], ["O", 0.8862, 0.954, 0.1669], ["Ti", 0.6533, 0.2272, 0.62], ["Ti", 0.2369, 0.1078, 0.6621], ["Ti", 0.2806, 0.3844, 0.8137], ["N", 0.6382, 0.4288, 0.2956], ["O", 0.3056, 0.6296, 0.0745], ["O", 0.8868, 0.2749, 0.8843], ["O", 0.9442, 0.3405, 0.3893], ["O", 0.5271, 0.5773, 0.0689], ["O", 0.6019, 0.0742, 0.5772], ["Ga", 0.3274, 0.9017, 0.3362], ["Ti", 0.1595, 0.1058, 0.1841], ["Ti", 0.2217, 0.7905, 0.064], ["Ti", 0.4815, 0.1113, 0.4598], ["O", 0.8424, 0.7375, 0.299], ["O", 0.9289, 0.4579, 0.6477], ["O", 0.9088, 0.5306, 0.9583], ["O", 0.5628, 0.0032, 0.846], ["N", 0.47, 0.9378, 0.4196], ["O", 0.7527, 0.1287, 0.7269], ["O", 0.559, 0.2549, 0.0979], ["O", 0.7399, 0.218, 0.3207], ["O", 0.6914, 0.4029, 0.0197], ["O", 0.4587, 0.0261, 0.0974], ["Ti", 0.05, 0.2296, 0.481], ["Ga", 0.3207, 0.6158, 0.6667], ["Ga", 0.7794, 0.3733, 0.394], ["Ti", 0.8408, 0.7006, 0.4546], ["O", 0.1189, 0.0786, 0.5345], ["O", 0.0835, 0.7229, 0.0515], ["O", 0.6485, 0.7215, 0.4583], ["O", 0.0061, 0.8496, 0.8645], ["N", 0.1946, 0.5896, 0.5597], ["O", 0.8648, 0.3679, 0.1687], ["Ti", 0.6598, 0.9798, 0.7248], ["Ga", 0.6267, 0.5981, 0.33], ["O", 0.5965, 0.531, 0.5979], ["O", 0.8645, 0.7744, 0.0346], ["Ga", 0.5981, 0.8506, 0.3592], ["Ti", 0.4609, 0.6947, 0.1759], ["Ti", 0.9961, 0.9613, 0.5051], ["Ti", 0.8131, 0.421, 0.9117], ["O", 0.054, 0.8571, 0.3988], ["O", 0.4477, 0.1869, 0.303], ["O", 0.3575, 0.1275, 0.5436], ["O", 0.2458, 0.031, 0.2928]]}, "run_times": ["r²SCAN and HSE06 on the channel's crystal in our DFT code (8 atoms): 8 s on 16 vCPUs (Intel Xeon).", "melt and quench of the insulator on the channel with PET-MAD, 10 runs (278 atoms): 1,010 to 2,592 s each on 16 vCPUs (AMD EPYC).", "r²SCAN relaxation of the stack in our DFT code, 10 runs (374 atoms): 169 to 728 s each on 16 vCPUs (Intel Xeon).", "melt, quench and vibrations of the glass with PET-MAD, on its energy's gradient, 6 runs (112 atoms): 4,351 to 4,649 s each on 4 vCPUs (AMD EPYC).", "r²SCAN relaxation of the glass in our DFT code, 6 runs (112 atoms): 147 to 460 s each on 16 vCPUs (AMD EPYC, Intel Xeon).", "levels of the glass in our DFT code, once with HSE06 and twice with dielectric-dependent PBE0, 6 runs (112 atoms): 397 to 775 s each on 16 vCPUs (AMD EPYC, Intel Xeon).", "r²SCAN bands of the glass on 2×2×2 k-points in our DFT code (112 atoms): 45 s on 16 vCPUs (Intel Xeon)."]}